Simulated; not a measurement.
{"formula": "KHC2O4", "space_group": "P2_1/c", "property": "spin–orbit splittings at the band edges", "method": {"name": "r²SCAN with spin–orbit coupling", "program": "dft", "known_error": "In our tests on 11 semiconductors with no atom heavier than tellurium, r²SCAN's split-off energies were typically 5% under the measured ones (in Carrier and Wei, arXiv:cond-mat/0403409), while its gaps are usually too narrow, and its spin splittings have had only one test against measurement (Sakano et al., arXiv:1205.3005)."}, "notes": ["The bands, and so the gap, were made self-consistent with spin–orbit coupling, with no atom moved.", "The crystal has an inversion, which with time reversal keeps every level twofold, so no band's spins are split.", "Coordinates of k are in the reciprocal axes of the conventional cell.", "The remaining notes are on the crystal's structure and ground state.", "The gap in r²SCAN+rVV10 is typically 20 to 30% too narrow, by our tests."], "structure": {"cell": {"a": 4.243, "b": 12.938, "c": 7.086, "beta": 98.37}, "sites": [["K", "4e", 0.2145, 0.0666, 0.2623], ["H", "4e", 0.1411, 0.7243, 0.9818], ["C", "4e", 0.3052, 0.155, 0.7189], ["C", "4e", 0.4125, 0.6748, 0.6198], ["O", "4e", 0.1359, 0.2326, 0.6657], ["O", "4e", 0.2709, 0.6025, 0.5348], ["O", "4e", 0.2713, 0.0652, 0.6572], ["O", "4e", 0.3437, 0.7277, 0.0864]], "relaxed_in": "r²SCAN+rVV10", "starting_structure": "a calculated one from the Materials Project"}, "values": {"r²SCAN_gap_without_the_coupling_eV": 3.36, "r²SCAN_gap_with_the_coupling_eV": 3.36, "valence_top_at": "near k = (0.42, 0, 0.23)", "conduction_bottom_at": "Γ", "valence_spin_splitting_meV": 0, "valence_spin_splitting_coefficient_α_eV_Å": 0, "conduction_spin_splitting_meV": 0, "conduction_spin_splitting_coefficient_α_eV_Å": 0}, "ground_state": {"method": "r²SCAN+rVV10", "program": "dft", "energy_above_hull_meV_per_atom": 82, "magnetic_order": "none"}, "notes_on_the_results": {"notes": ["Without the coupling, neither edge is a threefold level that lies clear of the other bands, so no split-off energy is given."]}, "run_times": {"this_property": ["r²SCAN single point (32 atoms, 36 k-points): 17 s on 4 vCPUs (AMD EPYC).", "r²SCAN single point (32 atoms, 108 k-points): 13 s on 16 vCPUs (AMD EPYC).", "r²SCAN single point with band energies, 3 runs (32 atoms, 36 k-points): from 8 s (bands at 10 k-points) to 18 s (bands at 93 k-points) on 16 vCPUs (AMD EPYC), summing to 36 s.", "r²SCAN+SOC single point with band energies (32 atoms, 36 k-points, with a search for the band edges over many further k-points): 34 s on 16 vCPUs (AMD EPYC).", "Together these used 23 vCPU-minutes."]}}